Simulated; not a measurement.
{"formula": "Sc8GeTe3", "space_group": "Pm", "property": "relaxed structure and formation energy", "method": {"name": "r²SCAN", "program": "dft", "known_error": "On compounds other than oxides and halides in our tests, it missed measured formation enthalpies by 0.06 eV per atom and volumes by 1.6% on average. Its competing phases and elements may have used any of our builds. Put on one zero, their energies agreed within 0.13 meV per atom in nine of ten, but about one magnetic run in fifty ended in another state."}, "notes": ["A learned potential took the relaxation's first steps, and DFT finished it. No distortion of lower symmetry was looked for, except any that an order of spins or orbitals brings, so the crystal may be unstable against one.", "The values with spin–orbit coupling rest on a further run, with no atom moved and the spins started along c. All the others leave it out.", "The hull is built from a list of measured and predicted phases of these elements, in the same method. Most of those were relaxed by a learned potential and then loosely by DFT, which in a few left the potential's cell as it was.", "In our tests the cohesive energies of 22 transition metals missed by 0.4 eV per atom on average, and a compound carries its elements' errors in proportion.", "The states at the Fermi level are averaged over about 0.1 eV.", "A label such as Sc1 counts that element's sites, in the structure's order.", "The formation energy is relative to hcp Sc (ferromagnetic in r²SCAN, unlike the real metal; the moments lower that metal by about 40 meV per Sc atom), diamond Ge and trigonal Te.", "Our list of phases has no other structure of this formula, so none was compared."], "caution": "Some of these results are doubtful; see the notes after them.", "structure": {"cell": {"a": 10.648, "b": 3.982, "c": 19.679, "beta": 90.08}, "sites": [["Sc", "1a", 0, 0, 0], ["Sc", "1a", 0.0047, 0, 0.4979], ["Sc", "1a", 0.1457, 0, 0.267], ["Sc", "1a", 0.2856, 0, 0.61], ["Sc", "1a", 0.3236, 0, 0.4082], ["Sc", "1a", 0.3663, 0, 0.8062], ["Sc", "1a", 0.4213, 0, 0.1658], ["Sc", "1a", 0.5933, 0, 0.6648], ["Sc", "1a", 0.6328, 0, 0.2951], ["Sc", "1a", 0.6847, 0, 0.9121], ["Sc", "1a", 0.7121, 0, 0.1186], ["Sc", "1a", 0.8601, 0, 0.7676], ["Sc", "1b", 0.0824, 0.5, 0.3778], ["Sc", "1b", 0.1276, 0.5, 0.7506], ["Sc", "1b", 0.1821, 0.5, 0.1355], ["Sc", "1b", 0.212, 0.5, 0.9276], ["Sc", "1b", 0.3609, 0.5, 0.277], ["Sc", "1b", 0.5008, 0.5, 0.0486], ["Sc", "1b", 0.5054, 0.5, 0.5432], ["Sc", "1b", 0.6483, 0.5, 0.7812], ["Sc", "1b", 0.7929, 0.5, 0.4262], ["Sc", "1b", 0.8224, 0.5, 0.6357], ["Sc", "1b", 0.8719, 0.5, 0.2491], ["Sc", "1b", 0.9198, 0.5, 0.8811], ["Ge", "1a", 0.1046, 0, 0.8502], ["Ge", "1a", 0.8984, 0, 0.3483], ["Ge", "1b", 0.6061, 0.5, 0.1962], ["Te", "1a", 0.0287, 0, 0.6489], ["Te", "1a", 0.2839, 0, 0.0357], ["Te", "1a", 0.7221, 0, 0.534], ["Te", "1a", 0.9762, 0, 0.1494], ["Te", "1b", 0.2196, 0.5, 0.5071], ["Te", "1b", 0.3951, 0.5, 0.6985], ["Te", "1b", 0.4783, 0.5, 0.899], ["Te", "1b", 0.5296, 0.5, 0.3949], ["Te", "1b", 0.785, 0.5, 0.0115]], "relaxed_in": "r²SCAN", "before_relaxation": {"source": "a guess, made by putting other elements into another crystal's structure, and relaxing or resizing it with learned potentials", "space_group": "Pm", "cell": {"a": 10.648, "b": 3.957, "c": 19.849, "beta": 90.18}, "sites": [["Sc", "1a", 0, 0, 0], ["Sc", "1a", 0.0067, 0, 0.4988], ["Sc", "1a", 0.1438, 0, 0.2666], ["Sc", "1a", 0.2894, 0, 0.6088], ["Sc", "1a", 0.3233, 0, 0.4084], ["Sc", "1a", 0.3641, 0, 0.8082], ["Sc", "1a", 0.4235, 0, 0.1661], ["Sc", "1a", 0.5918, 0, 0.6641], ["Sc", "1a", 0.6319, 0, 0.2965], ["Sc", "1a", 0.6839, 0, 0.9123], ["Sc", "1a", 0.7112, 0, 0.1187], ["Sc", "1a", 0.8612, 0, 0.7668], ["Sc", "1b", 0.0813, 0.5, 0.3788], ["Sc", "1b", 0.1239, 0.5, 0.7521], ["Sc", "1b", 0.1829, 0.5, 0.1352], ["Sc", "1b", 0.2099, 0.5, 0.9286], ["Sc", "1b", 0.3624, 0.5, 0.2779], ["Sc", "1b", 0.5006, 0.5, 0.0482], ["Sc", "1b", 0.5075, 0.5, 0.5448], ["Sc", "1b", 0.6461, 0.5, 0.7814], ["Sc", "1b", 0.7956, 0.5, 0.4272], ["Sc", "1b", 0.824, 0.5, 0.6351], ["Sc", "1b", 0.8742, 0.5, 0.2483], ["Sc", "1b", 0.9207, 0.5, 0.8809], ["Ge", "1a", 0.1048, 0, 0.8501], ["Ge", "1a", 0.8961, 0, 0.347], ["Ge", "1b", 0.6093, 0.5, 0.1979], ["Te", "1a", 0.0317, 0, 0.6488], ["Te", "1a", 0.2828, 0, 0.0362], ["Te", "1a", 0.7259, 0, 0.5342], ["Te", "1a", 0.9759, 0, 0.1484], ["Te", "1b", 0.2232, 0.5, 0.507], ["Te", "1b", 0.3934, 0.5, 0.7007], ["Te", "1b", 0.477, 0.5, 0.9003], ["Te", "1b", 0.5312, 0.5, 0.3964], ["Te", "1b", 0.7834, 0.5, 0.0118]]}}, "values": {"formation_energy_eV_per_atom": -0.908, "energy_above_hull_meV_per_atom": 0, "cohesive_energy_eV_per_atom": 4.48, "band_gap_eV": 0.0, "states_at_fermi_level_per_eV_per_atom": 0.56, "unenhanced_sommerfeld_coefficient_mJ_per_K2_per_mol_of_atoms": 1.32, "density_g_per_cm3": 4.87, "volume_Å3_per_atom": 23.18, "magnetic_order": "antiferromagnetic", "kind_of_order_is_decided_in_this_method": false, "net_moment_μB_per_formula_unit": 0.0, "formation_energy_with_spin_orbit_eV_per_atom": -0.903, "band_gap_with_spin_orbit_eV": 0.0, "states_at_fermi_level_with_spin_orbit_per_eV_per_atom": 0.56, "dimensions_of_bonding": 3, "is_polar": true, "nearest_neighbours_Å": {"Sc–Ge": 2.75, "Sc–Te": 2.84}, "neighbours": {"Sc1, Sc2 and Sc18": "4 Te at 2.95 to 3.11 Å, 1 Ge at 3.11 to 3.15 Å and 4 Sc at 3.16 to 3.33 Å", "Sc3, Sc12 and Sc17": "1 Te at 2.93 to 2.95 Å, 10 Sc at 3.02 to 3.57 Å and 1 Ge at 3.06 to 3.08 Å", "Sc4": "5 Te (1 at 2.84, 2 at 2.89 and 2 at 2.93 Å) and 3 Sc (2 at 3.34 and 1 at 3.45 Å)", "Sc5, Sc10, Sc15 and Sc22": "4 Te at 2.97 to 3.02 Å and 5 Sc at 3.20 to 3.41 Å", "Sc6": "1 Ge at 2.92 Å, 4 Te (2 at 2.92 and 2 at 2.95 Å) and 7 Sc at 3.41 to 3.69 Å", "Sc7, Sc13 and Sc24": "2 Ge at 2.85 to 2.86 Å, 1 Te at 2.93 to 2.95 Å and 9 Sc at 3.03 to 3.57 Å", "Sc8": "3 Te (1 at 2.92 and 2 at 2.98 Å) and 9 Sc at 3.09 to 3.69 Å", "Sc9 and Sc23": "3 Ge at 2.80 to 3.01 Å, 2 Te at 3.01 Å and 8 Sc at 3.36 to 3.68 Å", "Sc11, Sc14, Sc16 and Sc21": "2 Ge at 2.75 to 2.81 Å, 3 Te at 2.87 to 3.03 Å and 6 Sc at 3.23 to 3.68 Å", "Sc19": "5 Te at 2.93 to 3.28 Å and 4 Sc (2 at 3.25 and 2 at 3.34 Å)", "Sc20": "2 Te at 2.94 and 3.15 Å and 10 Sc at 3.02 to 3.64 Å", "Ge1, Ge2 and Ge3": "9 Sc at 2.75 to 3.15 Å", "Te1, Te4, Te7 and Te8": "7 Sc at 2.84 to 3.01 Å", "Te2, Te3 and Te9": "8 Sc at 2.92 to 3.11 Å", "Te5": "8 Sc at 2.93 to 3.12 Å", "Te6": "9 Sc at 2.89 to 3.28 Å"}, "shortest_distances_of_other_pairs_Å": {"Ge–Ge": 3.98}, "lowest_mixture_of_other_formulas": [{"formula": "Sc6GeTe2", "space_group": "Pnma", "share_of_atoms": 0.75, "formation_energy_eV_per_atom": -0.903, "structure_is_by_analogy": true}, {"formula": "Sc2Te", "space_group": "Pnma", "share_of_atoms": 0.25, "formation_energy_eV_per_atom": -0.924, "structure_is_from": "the Materials Project"}], "energy_above_that_mixture_meV_per_atom": 0}, "notes_on_the_results": {"notes": ["Through its 1 to 5 Te, each Sc shares a face with 0 to 1 Sc, edges with 0 to 9 Sc, and corners with 6 to 18 Sc (Sc–Te–Sc 61 to 150°). That count leaves out Ge.", "The relaxed crystal is itself among the listed phases, one built by analogy with a form of Sc₈CuTe₃.", "The magnetic order is undecided, since the lowest states are too close to rank with confidence. DFT often gives a metal weak moments that the real one lacks, so this one's may not be real."]}, "run_times": {"relaxation_and_ground_state": ["The learned potential PET-MAD, first guess at the structure, which DFT may not use (36 atoms): 15 s on 4 vCPUs (AMD EPYC).", "r²SCAN single point, 19 runs: from 25 s (36 atoms, 42 k-points, light settings) to 29 min (72 atoms, 80 k-points, spin-polarised) on 16 vCPUs, summing to 2.3 h.", "r²SCAN relaxation, 2 runs (spin-polarised): 6.0 min (36 atoms, 48 k-points, 5 steps) and 11 min (72 atoms, 24 k-points, 4 steps) on 16 vCPUs (AMD EPYC).", "r²SCAN single point with band energies (72 atoms, 80 k-points, bands at 62 k-points, spin-polarised): 23 min on 16 vCPUs (AMD EPYC).", "r²SCAN single point with density of states (72 atoms, 12 k-points, 96-point k-mesh for the density of states, spin-polarised): 7.2 min on 16 vCPUs (AMD EPYC).", "r²SCAN+SOC single point with density of states (72 atoms, 12 k-points, 96-point k-mesh for the density of states): 25 min on 16 vCPUs (AMD EPYC).", "Together these used 56 vCPU-hours."]}}